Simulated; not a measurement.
{"material": "amorphous SiO₂/largely crystalline HfO₂ with an oxide layer of 75% Sm and 25% Rb", "family": "dipole layers between amorphous silica and largely crystalline hafnia", "design": {"dopant": "Rb", "codopant": "Sm", "share": 75}, "added_cations_1e14_per_cm2": {"Rb": 1.81, "Sm": 5.44}, "method": "Learned potentials made this structure. NEP89 quenched the two films, and PET-MAD relaxed them, and then, with every mass set to 25 u, melted the middle of the stack at 5000 K, held it at 3200 K for 4.5 ps, cooled it to 1400 K in 9 ps and then to 100 K, and relaxed it. r²SCAN in our DFT code at 500 eV (PAW, Γ point, dipole correction) then relaxed it for up to 12 steps, towards 0.12 eV/Å. Atoms tagged 0 stayed where the potentials put them, and those tagged 2 moved as one body. The undoped stacks' and crystalline oxides' values were calculated beforehand in our DFT code, with the same PAW files. A threshold shift is the vacuum step of a blank, which is the same stack with a layer of HfO₂, less this stack's. The learned potential is poor for open 4f shells, so it melted Y in place of Sm, and only the DFT relaxation tells the two apart. There Sm is trivalent, with its 4f electrons held in the core, so their levels are left out of the gap.", "check_against_measurements": "This method missed its check: for six elements, differences between mean shifts were 0.32 V off, where 0.25 was allowed and predicting no change gives 0.44. That supports a large change's direction, and not its size. The other quantities are unchecked. No measured shift was compared for Rb. No measured shift was compared for Sm.", "limits": "There is no silicon channel, gate metal or fixed charge, and the layer was put at the interface by hand. The potentials have no explicit long-range electrostatics. PET-MAD's energies favour large dipoles more than r²SCAN's do, so it probably exaggerates differences between layers. The slab's free faces can set its gap. The melt's height is fixed by an assumed volume for each oxide, which the added thickness mostly repeats.", "note": "This is one small glass. Its step scatters from glass to glass by 0.6 to 1.2 V, depending on the layer, so only the mean of many is a prediction. A state's shares are as our DFT code divides it among the atoms, and another division would give other shares.", "caution": "Some of these results are doubtful; see the notes after them.", "zero_of_the_shifts": "The blank only adds HfO₂ to HfO₂, which should shift nothing, yet its vacuum step lies 0.26 ± 0.05 V from that of the stack with no layer, for an unknown cause. So the zero of these shifts is unsure by about that much, and those from the blank were mostly more negative than the measured ones.", "threshold_shift_of_all_cells_V": {"mean": -0.799, "standard_error": 0.088, "cells": 126, "mean_from_the_stack_with_no_layer": -0.53}, "r2SCAN": {"vacuum_step_hafnia_less_silica_eV": -0.392, "slab_gap_eV": 4.258, "highest_filled_state_shares": {"Si": 0.0, "O": 0.95, "Hf": 0.05, "Sm": 0.0, "Rb": 0.0}, "lowest_empty_state_shares": {"Si": 0.04, "O": 0.6, "Hf": 0.17, "Sm": 0.17, "Rb": 0.02}, "threshold_shift_V": -1.387, "largest_force_left_eV_per_angstrom": 0.045, "dopants": {"Rb": {"effective_coordination_number": 6.01, "oxygen_bond_angstrom": 2.915, "share_of_its_oxygens_on_Si": 0.64, "share_of_its_oxygens_on_Hf": 0.45}, "Sm": {"effective_coordination_number": 4.97, "oxygen_bond_angstrom": 2.312, "share_of_its_oxygens_on_Si": 0.19, "share_of_its_oxygens_on_Hf": 0.85}}, "Si_O_Si_bridges": 45, "oxygens_on_one_Si": 6, "O_O_bonds": 0}, "structure_from_the_learned_potentials": {"cell_angstrom": [10.5, 10.5, 29.0], "elements": "Si O O Si O O O O O O O O O O Si O O O O Si O Si O Si O O O Si O O Si O Si Si O O O O O Si O O Si Si Si Si Si O O O O O O Si Si O O O Si Si Si Si O O O O O O Si Si O O O O O Hf O O Hf Hf O O O Hf Hf O Hf O Hf O O Hf O O O O O O O O O O Hf Hf O Hf O Hf Hf Hf O O Hf O O O O O O O O Hf O O O O O O Hf O O Hf O Hf Hf O Hf O Hf Hf Hf O O O Sm Sm O O O O O O O O O Rb Sm Sm O Sm Rb Sm", "tags": "011000001100101101111111010100100110011011101011111001101100001100000110122221121212221222111222221221211121111121112211121121211222111122212122111111111111111111", "positions_angstrom": [[5.218, 5.362, 7.902], [0.777, 6.309, 11.934], [8.264, 3.794, 9.226], [4.324, 3.213, 6.013], [1.137, 1.319, 5.829], [6.629, 0.207, 6.031], [0.399, 10.289, 7.983], [4.559, 6.758, 7.343], [2.84, 4.784, 9.57], [1.013, 0.706, 11.617], [2.836, 3.386, 5.371], [2.194, 7.564, 6.559], [0.679, 8.146, 9.961], [7.838, 1.337, 8.149], [1.768, 3.596, 9.169], [9.326, 6.198, 9.96], [4.456, 1.588, 6.142], [9.021, 9.398, 9.626], [6.423, 6.995, 11.754], [10.011, 1.38, 11.651], [5.35, 5.413, 9.495], [4.303, 9.866, 9.357], [3.335, 0.382, 10.136], [6.02, 2.836, 11.574], [0.028, 6.51, 5.41], [9.19, 0.076, 12.136], [10.154, 7.907, 7.564], [10.371, 7.05, 10.927], [5.563, 3.87, 5.137], [4.366, 4.037, 7.436], [2.46, 1.239, 11.153], [4.326, 9.26, 6.19], [7.028, 4.199, 5.839], [9.444, 4.893, 9.02], [9.258, 7.971, 11.835], [3.38, 8.829, 8.555], [7.637, 2.713, 6.047], [4.941, 8.918, 10.505], [5.688, 2.113, 13.007], [1.472, 2.885, 6.108], [4.288, 5.447, 11.87], [7.104, 9.46, 11.528], [5.814, 8.551, 11.825], [0.607, 7.782, 6.241], [4.209, 4.708, 10.408], [0.201, 0.11, 6.362], [8.654, 9.376, 11.215], [4.682, 3.178, 10.723], [9.682, 2.629, 12.579], [6.688, 4.278, 12.043], [5.198, 8.756, 13.277], [1.792, 2.91, 7.699], [9.182, 0.542, 6.05], [5.827, 5.656, 12.452], [8.173, 2.192, 9.484], [9.522, 5.233, 7.46], [7.018, 1.992, 10.641], [2.063, 2.575, 10.359], [10.381, 8.952, 8.796], [7.81, 1.194, 6.547], [5.103, 0.162, 6.583], [3.623, 8.076, 7.13], [0.336, 4.216, 9.446], [9.572, 1.68, 10.1], [5.194, 0.178, 8.191], [0.514, 9.245, 5.526], [6.644, 5.122, 7.134], [0.252, 3.848, 5.634], [9.777, 5.136, 5.873], [4.222, 1.813, 13.801], [3.241, 1.485, 12.534], [8.309, 4.967, 5.151], [2.199, 9.93, 18.221], [5.593, 8.292, 22.038], [5.594, 5.573, 21.854], [2.097, 6.828, 23.436], [2.096, 5.574, 21.854], [6.877, 6.763, 19.608], [9.194, 3.707, 19.457], [5.591, 1.572, 23.427], [4.085, 6.598, 19.244], [3.842, 0.279, 23.792], [4.076, 5.386, 16.113], [7.342, 9.41, 22.324], [0.344, 4.165, 22.342], [2.091, 3.048, 22.045], [0.41, 8.862, 18.128], [7.34, 2.72, 23.861], [9.09, 1.572, 23.43], [9.093, 3.051, 22.049], [3.944, 9.5, 20.167], [10.003, 5.741, 16.291], [0.398, 9.872, 16.233], [7.342, 7.974, 23.858], [2.087, 0.324, 21.841], [9.097, 5.579, 21.86], [9.09, 0.326, 21.841], [2.095, 8.294, 22.038], [9.68, 7.287, 17.675], [0.341, 2.719, 23.863], [5.592, 0.322, 21.84], [7.378, 4.153, 20.266], [3.843, 4.162, 22.334], [6.571, 2.315, 17.447], [0.52, 4.404, 20.208], [5.695, 5.288, 19.705], [3.845, 7.976, 23.856], [2.26, 5.69, 19.703], [5.558, 0.02, 19.695], [8.913, 0.009, 15.956], [5.574, 9.189, 18.167], [3.719, 4.193, 20.231], [5.594, 6.826, 23.437], [2.121, 4.444, 18.187], [1.742, 7.378, 18.672], [6.525, 3.31, 15.644], [7.34, 0.278, 23.797], [3.846, 5.531, 23.809], [6.67, 7.203, 16.353], [10.198, 7.215, 14.967], [6.028, 5.825, 14.01], [3.844, 9.411, 22.32], [8.02, 1.984, 18.814], [2.513, 2.126, 17.188], [7.344, 5.531, 23.814], [8.494, 5.204, 15.03], [9.094, 8.297, 22.046], [9.015, 9.922, 17.972], [9.158, 0.448, 19.749], [5.594, 3.047, 22.042], [0.351, 5.532, 23.817], [2.09, 1.572, 23.428], [10.481, 1.964, 19.518], [3.62, 8.429, 18.37], [2.714, 3.964, 16.274], [1.055, 4.703, 15.584], [0.345, 9.413, 22.322], [0.338, 0.278, 23.797], [9.096, 6.829, 23.442], [6.012, 5.311, 16.026], [7.343, 4.165, 22.339], [3.673, 8.789, 16.355], [3.841, 2.72, 23.858], [0.348, 7.975, 23.856], [2.452, 0.19, 16.221], [5.676, 9.335, 15.438], [9.202, 1.797, 15.358], [7.403, 9.804, 20.143], [5.114, 1.616, 18.63], [9.211, 4.469, 17.724], [6.917, 0.549, 16.497], [4.297, 0.567, 14.82], [7.937, 9.225, 14.797], [0.054, 9.506, 20.034], [5.987, 4.364, 17.907], [2.303, 7.611, 13.788], [8.205, 3.192, 14.182], [8.412, 7.279, 13.992], [3.527, 3.033, 14.586], [2.124, 2.506, 19.331], [1.505, 4.062, 12.855], [7.567, 8.051, 18.219]]}, "structure_after_r2SCAN": {"cell_angstrom": [10.5, 10.5, 29.0], "elements": "Si O O Si O O O O O O O O O O Si O O O O Si O Si O Si O O O Si O O Si O Si Si O O O O O Si O O Si Si Si Si Si O O O O O O Si Si O O O Si Si Si Si O O O O O O Si Si O O O O O Hf O O Hf Hf O O O Hf Hf O Hf O Hf O O Hf O O O O O O O O O O Hf Hf O Hf O Hf Hf Hf O O Hf O O O O O O O O Hf O O O O O O Hf O O Hf O Hf Hf O Hf O Hf Hf Hf O O O Sm Sm O O O O O O O O O Rb Sm Sm O Sm Rb Sm", "tags": "011000001100101101111111010100100110011011101011111001101100001100000110122221121212221222111222221221211121111121112211121121211222111122212122111111111111111111", "positions_angstrom": [[5.218, 5.362, 7.902], [0.966, 6.304, 11.843], [8.339, 3.773, 9.232], [4.324, 3.213, 6.013], [1.137, 1.319, 5.829], [6.629, 0.207, 6.031], [0.399, 10.289, 7.983], [4.559, 6.758, 7.343], [2.89, 4.759, 9.576], [1.123, 0.685, 11.624], [2.836, 3.386, 5.371], [2.194, 7.564, 6.559], [0.74, 8.18, 9.926], [7.838, 1.337, 8.149], [1.812, 3.583, 9.173], [9.416, 6.203, 9.962], [4.456, 1.588, 6.142], [9.015, 9.363, 9.617], [6.485, 6.952, 11.654], [10.128, 1.36, 11.559], [5.376, 5.428, 9.485], [4.35, 9.834, 9.35], [3.419, 0.333, 10.173], [6.141, 2.835, 11.454], [0.028, 6.51, 5.41], [9.284, 0.085, 12.068], [10.154, 7.907, 7.564], [10.496, 7.054, 10.908], [5.563, 3.87, 5.137], [4.366, 4.037, 7.436], [2.56, 1.229, 11.155], [4.326, 9.26, 6.19], [7.028, 4.199, 5.839], [9.5, 4.894, 9.028], [9.394, 7.962, 11.822], [3.38, 8.829, 8.555], [7.637, 2.713, 6.047], [5.084, 8.899, 10.44], [5.842, 2.187, 12.925], [1.472, 2.885, 6.108], [4.389, 5.355, 11.876], [7.206, 9.4, 11.634], [5.889, 8.498, 11.795], [0.607, 7.782, 6.241], [4.269, 4.67, 10.392], [0.201, 0.11, 6.362], [8.733, 9.341, 11.224], [4.788, 3.135, 10.61], [9.805, 2.649, 12.419], [6.823, 4.284, 11.825], [5.271, 8.649, 13.249], [1.792, 2.91, 7.699], [9.182, 0.542, 6.05], [5.959, 5.598, 12.36], [8.278, 2.166, 9.458], [9.522, 5.233, 7.46], [7.144, 1.918, 10.616], [2.137, 2.538, 10.331], [10.381, 8.952, 8.796], [7.81, 1.194, 6.547], [5.103, 0.162, 6.583], [3.623, 8.076, 7.13], [0.39, 4.214, 9.446], [9.699, 1.624, 9.995], [5.194, 0.178, 8.191], [0.514, 9.245, 5.526], [6.644, 5.122, 7.134], [0.252, 3.848, 5.634], [9.777, 5.136, 5.873], [4.397, 1.889, 13.727], [3.372, 1.514, 12.507], [8.309, 4.967, 5.151], [2.457, 9.994, 18.159], [5.932, 8.322, 21.985], [5.933, 5.602, 21.8], [2.435, 6.857, 23.382], [2.434, 5.603, 21.8], [7.163, 6.838, 19.604], [9.524, 3.707, 19.448], [5.93, 1.602, 23.374], [4.398, 6.641, 19.172], [4.18, 0.308, 23.738], [4.357, 5.425, 16.043], [7.681, 9.439, 22.271], [0.682, 4.194, 22.288], [2.429, 3.077, 21.992], [0.704, 8.866, 18.095], [7.678, 2.749, 23.808], [9.428, 1.602, 23.376], [9.431, 3.08, 21.995], [4.263, 9.538, 20.111], [10.212, 5.712, 16.238], [0.605, 9.779, 16.154], [7.681, 8.003, 23.804], [2.425, 0.353, 21.787], [9.436, 5.608, 21.806], [9.428, 0.355, 21.787], [2.434, 8.324, 21.984], [10.016, 7.265, 17.604], [0.679, 2.748, 23.81], [5.93, 0.351, 21.786], [7.696, 4.204, 20.212], [4.181, 4.192, 22.281], [6.818, 2.374, 17.504], [0.849, 4.433, 20.154], [6.007, 5.345, 19.682], [4.183, 8.005, 23.803], [2.583, 5.698, 19.654], [5.878, 0.035, 19.641], [9.186, 0.058, 15.926], [5.822, 9.254, 18.055], [4.072, 4.239, 20.184], [5.932, 6.855, 23.383], [2.476, 4.469, 18.132], [2.047, 7.409, 18.663], [6.633, 3.238, 15.65], [7.678, 0.307, 23.743], [4.185, 5.56, 23.755], [6.986, 7.192, 16.162], [10.329, 7.131, 14.869], [6.271, 5.675, 13.905], [4.182, 9.44, 22.267], [8.281, 1.997, 18.852], [2.799, 2.166, 17.062], [7.682, 5.56, 23.761], [8.624, 5.111, 15.09], [9.432, 8.326, 21.993], [9.351, 9.97, 17.942], [9.474, 0.468, 19.714], [5.932, 3.076, 21.989], [0.69, 5.561, 23.764], [2.428, 1.602, 23.375], [10.792, 1.973, 19.454], [3.878, 8.469, 18.33], [2.973, 4.02, 16.221], [1.328, 4.784, 15.534], [0.683, 9.442, 22.269], [0.677, 0.307, 23.744], [9.434, 6.858, 23.389], [6.284, 5.275, 15.973], [7.681, 4.194, 22.286], [3.866, 8.766, 16.311], [4.179, 2.749, 23.804], [0.686, 8.004, 23.802], [2.627, 0.212, 16.059], [5.897, 9.411, 15.437], [9.533, 1.804, 15.233], [7.712, 9.814, 20.082], [5.339, 1.666, 18.648], [9.5, 4.429, 17.705], [7.242, 0.629, 16.554], [4.556, 0.646, 14.725], [8.177, 9.33, 14.774], [0.366, 9.516, 19.996], [6.324, 4.438, 17.871], [2.548, 7.304, 13.953], [8.29, 3.124, 14.082], [8.423, 7.254, 14.004], [3.711, 3.123, 14.478], [2.533, 2.423, 19.297], [1.574, 4.043, 12.838], [7.876, 8.078, 18.12]]}, "notes_on_the_results": {"known_limit": "Where our DFT code holds a lanthanide's 4f shell in the core, it uses pslibrary's PAW files with an added f projector. That projector was set by agreement with VASP, so a repeat in VASP isn't wholly independent. "}, "run_times": ["melt and quench of 2 cells with the learned potential PET-MAD, 64 runs (162 atoms): 2,104 to 6,999 s each on 4 vCPUs (AMD EPYC, Intel Xeon).", "r²SCAN relaxation in our DFT code, 127 runs (162 atoms): 196 to 1,359 s each on 16 vCPUs (AMD EPYC, Intel Xeon).", "HSE06 single point in our DFT code, 4 runs (162 atoms): 490 to 1,117 s each on 16 vCPUs (AMD EPYC, Intel Xeon)."]}